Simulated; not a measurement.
{"formula": "BaTi2O5", "space_group": "C2/m", "property": "band gap", "method": {"name": "HSE06, without phonons or spin–orbit coupling, but for the values that name the coupling", "program": "dft", "known_error": "In our tests on 25 oxides of early transition metals to which it gave 2 to 4 eV, HSE06 missed the measured gap, mostly an edge of absorption, by 0.4 eV on average, and was usually too wide."}, "notes": ["Coordinates of k are in the reciprocal axes of the conventional cell.", "The remaining notes are on the crystal's structure and ground state.", "A measured crystal that otherwise matches it is reported with a distortion to a lower symmetry, which the calculated one lacks.", "A real form can lie above another if it is made at high pressure or temperature. DFT can also misrank two forms, as r²SCAN puts rutile above anatase, and hcp Co above bcc."], "caution": "The crystal's structure or ground state is in some doubt; see the notes after the results.", "values": {"band_gap_eV": 3.38, "gap_type": "indirect", "valence_top_at": "zone-boundary point k = (0.5, 0.5, −0.5)", "conduction_bottom_at": "zone-boundary point k = (1, 0, −0.5)", "least_direct_gap_eV": 3.92, "least_direct_gap_at": "zone-boundary point k = (1, 0, −0.5)", "band_gap_with_spin_orbit_eV": 3.38}, "structure": {"cell": {"a": 16.939, "b": 3.885, "c": 9.524, "beta": 103.04}, "sites": [["Ba", "2a", 0, 0, 0], ["Ba", "4i", 0.1312, 0, 0.4843], ["Ti", "4i", 0.2945, 0, 0.1268], ["Ti", "4i", 0.333, 0, 0.8031], ["Ti", "4i", 0.4617, 0, 0.2907], ["O", "2d", 0, 0.5, 0.5], ["O", "4i", 0.0344, 0, 0.7085], ["O", "4i", 0.1756, 0, 0.1619], ["O", "4i", 0.2353, 0, 0.8995], ["O", "4i", 0.2887, 0, 0.622], ["O", "4i", 0.3479, 0, 0.3133], ["O", "4i", 0.3923, 0, 0.0747], ["O", "4i", 0.4417, 0, 0.7882]], "relaxed_in": "r²SCAN", "starting_structure": "a calculated one from the Materials Project"}, "measured": ["The measured optical gap is about 3.4 eV, at an unstated temperature, from the optical absorption edge, on a single crystal, for the crystal whose published structure has space group C2 (Akishige, Japanese Journal of Applied Physics, 2005).", "A measured optical gap includes the effect of vibrations, which usually narrow it, by as much as 1 eV in the widest gaps. The exciton's binding lowers it too, and only some calculations include that. It can lie above a calculated one where the gap is indirect or forbidden, or where it is read from a Tauc plot, which depends on the kind of transition that is assumed."], "ground_state": {"method": "r²SCAN", "program": "dft", "energy_above_hull_meV_per_atom": 8, "band_gap_eV": 2.29, "magnetic_order": "none"}, "notes_on_the_results": {"notes": ["Spin–orbit coupling doesn't change the gap in r²SCAN on this structure, and so is taken not to change HSE06's.", "The remaining notes are on the crystal's structure and ground state.", "Another structure of this formula, one from the Materials Project in space group Pnma, lies 6 meV per atom below the crystal."]}, "run_times": {"this_property": ["HSE06 single point with band energies (24 atoms, 36 k-points, bands at 2 k-points): 3.0 min on 16 vCPUs (AMD EPYC).", "r²SCAN+SOC single point with band energies (24 atoms, 36 k-points, with a search for the band edges): 17 min on 16 vCPUs (Intel Xeon).", "Together these used 5.2 vCPU-hours.", "Of these, the runs added for a study of the band edges with spin–orbit coupling used 4.5 vCPU-hours."]}}